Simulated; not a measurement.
{"formula": "K3Pd3As2", "space_group": "R-3m", "property": "plasma frequency and Fermi velocity", "method": {"name": "r²SCAN+rVV10", "program": "The DFT code and BoltzTraP2 26.3.1", "known_error": "In our tests on 28 metals, its plasma frequencies missed the measured ones by 13% in the median and were mostly too high, most of all in the magnets Fe and FeSn, at 1.7 and 2.6 times the measured."}, "notes": ["BoltzTraP2 interpolated the bands from 366 irreducible k-points. The sums over the Fermi surface are at 300 K, without spin–orbit coupling. The plasma frequency is Drude's, unscreened. All electrons are taken to have one mean free path λ, which isn't calculated. Correlations that make electrons heavier are left out."], "structure": {"cell": {"a": 5.702, "c": 20.55}, "sites": [["K", "3a", 0, 0, 0], ["K", "6c", 0, 0, 0.4153], ["Pd", "9d", 0.5, 0, 0.5], ["As", "6c", 0, 0, 0.2546]], "relaxed_in": "r²SCAN+rVV10", "starting_structure": "a calculated one from the Alexandria database"}, "values": {"plasma_frequency_eV": 2.11, "rms_fermi_velocity_1e5_m_per_s": 3.23, "resistivity_times_mean_free_path_1e-16_ohm_m2": 37.8, "lowest_plasma_frequency_eV": 2.07, "highest_plasma_frequency_eV": 2.17, "resistivity_times_mean_free_path_along_best_axis_1e-16_ohm_m2": 33.0, "resistivity_times_mean_free_path_along_worst_axis_1e-16_ohm_m2": 40.8}, "ground_state": {"method": "r²SCAN+rVV10", "program": "dft", "energy_above_hull_meV_per_atom": 0, "magnetic_order": "none"}, "notes_on_the_results": {"notes": ["The plasma frequency is 2.07 eV in the ab plane and 2.17 along c, with a root mean square of 2.11. On their own k-mesh, these sums have 0.39 states per eV and atom at the Fermi level.", "The resistivity times λ is 40.8 × 10⁻¹⁶ Ω m² in the ab plane and 33.0 along c, with a harmonic mean of 37.8."]}, "run_times": {"this_property": ["r²SCAN+rVV10 single point with band energies (8 atoms, 245 k-points, bands at 55 k-points): 13 s on 4 vCPUs (AMD EPYC).", "r²SCAN+rVV10 single point with band energies, 4 runs (8 atoms, 245 k-points): from 10 s (bands at 366 k-points) to 13 s (bands at 144 k-points) on 16 vCPUs, summing to 45 s.", "BoltzTraP2, band interpolation and Boltzmann transport, 3 runs (8 atoms, 4 bands): from 3 s (55 irreducible k-points) to 3 s (366 irreducible k-points) on 4 vCPUs (AMD EPYC), summing to 9 s.", "Together these used 13 vCPU-minutes."]}}